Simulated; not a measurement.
{"formula": "TlErMgBr6", "space_group": "P-31c", "property": "relaxed structure and formation energy", "method": {"name": "r²SCAN+rVV10", "program": "Our DFT code, and our DFT code for spin–orbit coupling"}, "notes": ["A learned potential took the relaxation's first steps, and DFT finished it. No distortion of lower symmetry was looked for, except any that an order of spins or orbitals brings, so the crystal may be unstable against one.", "The values with spin–orbit coupling rest on a further run, with no atom moved. All the others leave it out. In our tests on six compounds, our DFT code and VASP differed by 0.01 eV per atom on average in the coupling's effect on the formation energy.", "The hull is built from a list of measured and predicted phases of these elements, in the same method. Most of those were relaxed by a learned potential and then loosely by DFT, which in a few left the potential's cell as it was.", "Our list of phases has no other structure of this formula, so none was compared.", "Er is calculated as trivalent, with its 4f electrons held in the core, so their moment and levels are left out. Its PAW file is pslibrary's, regenerated with an added f projector that was set by agreement with VASP.", "The gap in r²SCAN+rVV10 is usually too narrow, but the 4f levels that are left out, above all Pr's and Tb's, can really lie inside a wide gap, and make the real one narrower still.", "With spin–orbit coupling a gap in r²SCAN+rVV10 is usually too narrow, so it needn't be nearer the real one than the gap without."], "values": {"formation_energy_eV_per_atom": -1.709, "energy_above_hull_meV_per_atom": 25, "band_gap_eV": 4.09, "gap_is_direct": true, "least_direct_gap_eV": 4.09, "density_g_per_cm3": 4.84, "volume_Å3_per_atom": 33.34, "magnetic_order_without_4f_moments": "none", "formation_energy_with_spin_orbit_eV_per_atom": -1.687, "band_gap_with_spin_orbit_eV": 3.84, "least_direct_gap_with_spin_orbit_eV": 3.86, "dimensions_of_bonding": 3, "is_polar": false, "nearest_neighbours_Å": {"Mg–Br": 2.68, "Er–Br": 2.76, "Tl–Br": 3.26}, "neighbours": {"Tl": "6 Br at 3.26 Å [TlBr₆ octahedron]", "Er": "6 Br at 2.76 Å [ErBr₆ octahedron, angles 82 to 98°]", "Mg": "6 Br at 2.68 Å [MgBr₆ octahedron, angles 85 to 98°]", "Br": "1 Mg at 2.68 Å, 1 Er at 2.76 Å and 1 Tl at 3.26 Å"}, "lowest_mixture_of_other_formulas": [{"formula": "TlMgBr3", "space_group": "Pnma", "share_of_atoms": 0.556, "formation_energy_eV_per_atom": -1.424, "structure_is_by_analogy": true}, {"formula": "ErBr3", "space_group": "C2/m", "share_of_atoms": 0.444, "formation_energy_eV_per_atom": -2.121, "structure_is_by_analogy": true}], "energy_above_that_mixture_meV_per_atom": 25}, "structure": {"cell": {"a": 7.044, "c": 13.965}, "sites": [["Tl", "2b", 0, 0, 0], ["Er", "2c", "1/3", "2/3", 0.25], ["Mg", "2d", "2/3", "1/3", 0.25], ["Br", "12i", 0.0092, 0.3784, 0.6373]], "relaxed_in": "r²SCAN+rVV10", "before_relaxation": {"source": "a calculated one from the Alexandria database", "space_group": "P-31c", "cell": {"a": 7.139, "c": 14.622}, "sites": [["Tl", "2b", 0, 0, 0], ["Er", "2c", "1/3", "2/3", 0.25], ["Mg", "2d", "2/3", "1/3", 0.25], ["Br", "12i", 0.0086, 0.3763, 0.6422]]}}, "notes_on_the_results": {"notes": ["Through its 6 Br, Tl shares corners with 6 Er and 6 Mg. Through its 6 Br, Er shares edges with 3 Mg, and corners with 6 Tl. Through its 6 Br, Mg shares edges with 3 Er, and corners with 6 Tl.", "The formation energy is relative to hcp Tl, hcp Er (with weak ferromagnetic 5d moments in r²SCAN+rVV10; another order or stacking of that metal may lie slightly lower), hcp Mg and solid Br₂.", "Formation energies here have false steps from one lanthanide to the next. The energy above the hull mostly cancels these steps. These calculations overstate the lanthanides' contraction. In our r²SCAN tests against measured cells, insulators' volumes were typically 2% too large with Pr or Nd and 1 to 2% too small with Dy to Tm, against 0.5% too large with Y, La or Lu.", "No moments survive from a start with parallel spins.", "The band gap is direct, at Γ.", "The earlier builds can't add it with PAW files that hold 4f electrons in the core. The two runs' gaps are 3.84 eV with the coupling and 4.08 eV without it, and the gap that is given adds that change to the ground state's own."], "on_the_method": {"known_error": "On compounds with a large volume per atom in our tests, it missed measured formation enthalpies by 0.06 eV per atom and volumes by 1.7% on average. Its competing phases and elements may have used any of our builds. Put on one zero, their energies agreed within 0.13 meV per atom in nine of ten, but about one magnetic run in fifty ended in another state."}}, "run_times": {"relaxation_and_ground_state": ["The learned potential PET-OMat, first guess at the structure, which DFT may not use (18 atoms): 11 s on 4 vCPUs (AMD EPYC).", "Our DFT code, r²SCAN+rVV10 single point (18 atoms, 32 k-points, spin-polarised): 8 s on 16 vCPUs (Intel Xeon).", "Our DFT code, r²SCAN+rVV10 relaxation, 2 runs (18 atoms): 10 s (75 k-points, 2 steps) and 21 s (32 k-points, 7 steps) on 16 vCPUs (Intel Xeon).", "Our DFT code, r²SCAN+rVV10 single point with band energies (18 atoms, 32 k-points, bands at 28 k-points): 13 s on 16 vCPUs (Intel Xeon).", "Our DFT code, r²SCAN+rVV10 single point with band energies (18 atoms, 32 k-points, bands at 3 k-points): 18 s on 4 vCPUs (Intel Xeon).", "Our DFT code, r²SCAN+rVV10 single point with band energies (18 atoms, 12 k-points, bands at 8 k-points): 13 s on 16 vCPUs (Intel Xeon).", "Our DFT code, r²SCAN+rVV10+SOC single point with band energies (18 atoms, 12 k-points, bands at 8 k-points, with a search for the band edges over many further k-points): 61 s on 16 vCPUs (Intel Xeon).", "Together these used 36 vCPU-minutes."]}}